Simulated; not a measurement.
{"formula": "K3BeF5", "space_group": "I4/mcm", "property": "refractive index and optical absorption", "method": {"name": "r²SCAN by independent particles, moved to HSE06's gap, without excitons, local fields, phonons or spin–orbit coupling", "program": "dft", "known_error": "In our tests on 54 crystals with direct gaps over 1.2 eV, it missed the refractive index measured below the gap by 3% on average, while Abbe numbers were about a quarter too high, and absorption near the edge was often only half the measured."}, "notes": ["The onsets rest on HSE06's gap, which is too narrow in such halides, and leave out excitons, which lower a real edge and so take back part of that error. In our tests on five, that gap lay from 1.5 eV under the measured edge of absorption to 0.3 above it.", "The remaining notes are on the crystal's structure and ground state.", "A measured crystal that otherwise matches it is reported with a distortion to a lower symmetry, which the calculated one lacks.", "The gap of a halide in r²SCAN is typically 25 to 35% too narrow, by our tests."], "structure": {"cell": {"a": 7.08, "c": 10.74}, "sites": [["K", "4a", 0, 0, 0.25], ["K", "8h", 0.1783, 0.6783, 0], ["Be", "4b", 0, 0.5, 0.25], ["F", "4c", 0, 0, 0], ["F", "16l", 0.1249, 0.6249, 0.3355]], "relaxed_in": "r²SCAN", "starting_structure": "a measured one from the Crystallography Open Database"}, "values": {"refractive_index_at_long_wavelengths": 1.4, "electronic_permittivity": 1.95, "refractive_index_at_589_nm": 1.4, "birefringence_at_long_wavelengths": 0.001, "birefringence_at_589_nm": 0.001, "abbe_number": 120, "onset_of_direct_absorption_at_1_per_μm_eV": 8.74, "onset_above_band_gap_eV": 0.1, "onset_of_direct_absorption_at_10_per_μm_eV": 10.41, "direct_absorption_at_589_nm_per_μm": 0, "efficiency_of_an_ideal_solar_cell_0.5_μm_thick_by_direct_absorption_percent": 0.0}, "ground_state": {"method": "r²SCAN", "program": "dft", "energy_above_hull_meV_per_atom": 0, "magnetic_order": "none"}, "notes_on_the_results": {"notes": ["Every transition is moved up by 1.30 eV, which makes the least direct gap 8.64 eV, as in HSE06. That is also its band gap.", "The transition across r²SCAN's least direct gap, at Γ, is weak: its Kane energy 2|p|²/m is 0.85 eV, as a mean over polarisations (1.3 across c and 0.00 along c). That is summed over the 2 transitions within about 0.03 eV of the lowest. The first transition at that point whose mean Kane energy is 1 eV or more lies 1.35 eV higher.", "The polarisations' onsets lie close together: their spread, from where one reaches 1 per μm to where all do, is 0.02 eV.", "Up to 16 eV, the mean ε₂, smoothed by 0.1 eV, has peaks of 2.0 at 12.7 eV and 1.2 at 14.7 eV.", "The remaining notes are on the crystal's structure and ground state.", "The crystal's relaxation began in space group P4/ncc with 36 atoms in the primitive cell, and ended within 0.03 Å of the higher symmetry of space group I4/mcm."]}, "run_times": {"this_property": ["HSE06 single point with band energies (18 atoms, 3×3×3 k-mesh, bands at 5 k-points): 13 s on 16 vCPUs (AMD EPYC).", "r²SCAN single point with independent-particle optics (18 atoms, 75 k-points, 129 bands, k·p interpolation between the k-points): 37 s on 4 vCPUs (AMD EPYC).", "r²SCAN single point with independent-particle optics (18 atoms, 75 k-points, 1 k-point for the optics, 42 empty bands): 16 s on 4 vCPUs (AMD EPYC).", "Together these used 7.0 vCPU-minutes."]}}